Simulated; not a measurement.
{"formula": "SrAl2O(BO3)2", "space_group": "R-3c", "property": "electric field gradients and quadrupole couplings", "method": {"name": "r²SCAN", "program": "dft", "known_error": "In our tests on 74 crystals, 83 quadrupole couplings of various elements lay typically 10% from the measured ones, and within 25% four times in five, though small ones can be far off."}, "notes": ["The gradients are for atoms at rest. Vzz is the tensor's principal value of largest size. A coupling is the size of eQVzz/h, for the isotope's tabulated quadrupole moment Q (Stone, IAEA, INDC(NDS)-0833, 2021). A site's number counts its element's sites in the structure's order.", "The remaining notes are on the crystal's structure and ground state.", "The gap in r²SCAN is typically 20 to 30% too narrow, by our tests."], "caution": "Some of these results are doubtful; see the notes after them.", "values": {"sites": {"Sr": {"Vzz_1e21_V_per_m2": -4.3, "asymmetry": 0.0, "isotope": "87Sr", "quadrupole_coupling_size_MHz": 31.7, "highest_NQR_line_MHz": 5.28}, "Al": {"Vzz_1e21_V_per_m2": -3.0, "asymmetry": 0.0, "Vzz_axis": "along c (towards a neighbouring O)", "isotope": "27Al", "quadrupole_coupling_size_MHz": 10.6, "highest_NQR_line_MHz": 3.19}, "B": {"Vzz_1e21_V_per_m2": 2.72, "asymmetry": 0.0, "isotope": "11B", "quadrupole_coupling_size_MHz": 2.67, "highest_NQR_line_MHz": 1.33}, "O1": {"Vzz_1e21_V_per_m2": 4.24, "asymmetry": 0.0, "isotope": "17O", "quadrupole_coupling_size_MHz": 2.63, "highest_NQR_line_MHz": 0.788}, "O2": {"Vzz_1e21_V_per_m2": 6.71, "asymmetry": 0.87, "isotope": "17O", "quadrupole_coupling_size_MHz": 4.15, "highest_NQR_line_MHz": 1.12}}}, "structure": {"cell": {"a": 4.915, "c": 47.997}, "sites": [["Sr", "6b", 0, 0, 0], ["Al", "12c", 0, 0, 0.215], ["B", "12c", 0, 0, 0.1327], ["O", "6a", 0, 0, 0.25], ["O", "36f", 0.0293, 0.4229, 0.0327]], "relaxed_in": "r²SCAN", "starting_structure": "a measured one from the Crystallography Open Database"}, "ground_state": {"method": "r²SCAN", "program": "dft", "energy_above_hull_meV_per_atom": 22, "magnetic_order": "none"}, "notes_on_the_results": {"notes": ["By Löwdin's projections, Al's p orbital along the axis of Vzz holds 0.39 electrons, and the two across it 0.37 each on average. These counts move charge from anions to cations, so they compare only between sites with like neighbours, and to about 0.03 electron. In our tests an imbalance of under 0.2 electron followed the gradient poorly.", "Where the asymmetry is near 1, Vzz's sign and axis say little."]}, "run_times": {"this_property": ["r²SCAN single point with electric field gradients (24 atoms, 128 k-points): 10 s on 4 vCPUs (AMD EPYC).", "r²SCAN single point (24 atoms, 128 k-points): 11 s on 4 vCPUs (AMD EPYC).", "Together these used 84 vCPU-seconds."]}}